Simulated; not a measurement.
{"material": "amorphous Si₆₈B₂₂Mg₁₀ oxide", "family": "silicate glasses and oxynitrides", "design": {"base": "Si", "second": "Mg", "second_percent": 10, "third": "B", "third_percent": 22, "fourth": null, "fourth_percent": 0, "nitrogen": 0}, "nominal_atomic_percent": {"B": 7.89, "Mg": 3.58, "O": 64.16, "Si": 24.37}, "method": "One cell of this glass, which learned potentials quenched from the melt and DFT then relaxed. One cell's values scatter about the glass's. Springs kept the hot anions from pairing. So fast a quench leaves more disorder than a real glass has, and the composition may really crystallise or unmix. VASP then calculated the cells in r²SCAN+rVV10 at one k-point, without spin. A cell counts as relaxed if no force is over 0.15 eV/Å. A learned potential proposes how the ions follow a strain or a field, and directions in which it slides are pinned. That can leave one cell's modulus a fifth too high. The moduli are Voigt's averages, an upper bound. Neighbours are counted within 1.32 times the cation's usual distance to its three nearest anions, and their means are over the cations. The mean bond length averages each kind of bond's median. The formation energy is from the elements' crystals and molecules, whose runs had their own cutoff and k-meshes, with no correction. The electrons' responses are plain r²SCAN's. The spectrum is of independent electrons on a finer mesh, with the empty bands raised by HSE06's shift. Tauc's line is fitted where α is 30,000 to 200,000 per cm, and no gap is given where it ends well below the cells' lowest transitions. The index is at 633 nm, from ε∞ in a finite field, with that spectrum's dispersion.", "check_against_measurements": {"summary": "Against measurements on dense films and bulk glasses of oxides and oxynitrides, this method's mean error, and its root-mean-square error in a change, were: density 1% low and 5% (45 cases); Young's modulus 18% low and 21% (29 cases); index 1% high and 3% (34 cases); dielectric constant κ 3% low and 37% (76 cases); Tauc gap 13% low and 23% (31 cases, and 1 with no value). Over amorphous materials of all sorts, they were 1% high and 2% for 50 bond lengths, and 1% high and 13% for 53 coordination numbers. No formation energy or thermal conductivity was compared.", "properties": {"density": {"bar": "met", "least_change_taken_as_resolved": "12%"}, "Young's modulus": {"bar": "missed, with an error in a change of 21% (23% among films), against a bar of 11% and 64% for predicting no change", "least_change_taken_as_resolved": "26%"}, "refractive index": {"bar": "missed, with an error in a change of 4.1% among films, against a bar of 3.5% and 19% for predicting no change", "least_change_taken_as_resolved": "7%"}, "dielectric constant κ": {"bar": "missed, with an error in a change of 37% (45% among films), against a bar of 15% and 90% for predicting no change", "least_change_taken_as_resolved": "57%"}, "Tauc gap": {"bar": "missed, with an error in a change of 23%, against a bar of 9% and 39% for predicting no change", "least_change_taken_as_resolved": "26%"}, "mean bond length": {"bar": "missed, with an error in a change of 2.7% among films, against a bar of 2% and 22% for predicting no change", "least_change_taken_as_resolved": "4%"}, "mean coordination number": {"bar": "missed, with an error in a change of 13% (15% among films), against a bar of 10% and 69% for predicting no change", "least_change_taken_as_resolved": "17%"}}}, "caution": "Some of these results are doubtful; see the notes after them.", "atoms_in_the_cell": {"B": 8, "Mg": 4, "O": 64, "Si": 24}, "density_g_per_cm3": 2.236, "youngs_modulus_gpa": 51.857, "mean_coordination": 3.833, "mean_bond_length_angstrom": 1.624, "formation_energy_ev_per_atom": -2.871, "static_dielectric_constant": 4.212, "refractive_index": 1.485, "tauc_gap_ev": 7.423, "bulk_modulus_gpa": 29.985, "shear_modulus_gpa": 21.398, "electronic_dielectric_constant": 2.182, "hse06_gap_between_levels_at_gamma_ev": 5.926, "failures": [], "structure_from_the_learned_potential": {"cubic_cell_side_angstrom": 11.215, "positions_angstrom": {"B": [[7.486, 7.805, 3.516], [2.098, 2.615, 4.054], [5.5, 7.397, 9.409], [0.639, 0.269, 8.657], [9.396, 5.212, 0.709], [3.317, 8.729, 4.357], [6.85, 0.965, 5.168], [0.129, 8.168, 2.899]], "Mg": [[11.099, 3.334, 2.616], [3.988, 10.683, 2.072], [4.123, 9.518, 10.719], [2.118, 2.378, 1.033]], "O": [[4.247, 7.965, 3.783], [8.485, 6.863, 3.421], [8.972, 6.446, 0.372], [10.226, 4.982, 4.527], [6.508, 6.942, 8.565], [3.003, 10.035, 3.926], [1.84, 3.122, 2.831], [0.397, 7.609, 4.12], [4.752, 11.196, 0.186], [7.583, 0.773, 6.316], [11.079, 3.163, 9.427], [1.587, 3.959, 7.641], [9.863, 5.007, 2.012], [4.737, 3.911, 9.08], [8.888, 3.366, 6.268], [0.422, 8.174, 6.686], [2.213, 3.411, 5.158], [1.06, 1.367, 7.946], [7.997, 0.085, 8.824], [0.142, 2.677, 0.785], [4.176, 2.312, 7.162], [7.56, 8.702, 4.542], [8.103, 4.162, 3.823], [5.053, 6.443, 10.343], [2.423, 2.72, 9.86], [3.296, 4.693, 0.003], [4.247, 8.864, 1.323], [2.561, 7.077, 11.084], [2.206, 0.447, 1.15], [5.726, 10.605, 2.888], [9.621, 9.652, 6.034], [0.845, 10.543, 5.484], [7.202, 9.505, 7.02], [9.009, 7.581, 9.202], [3.862, 4.816, 6.696], [0.093, 10.404, 8.034], [5.472, 1.049, 5.267], [6.375, 3.895, 7.018], [10.213, 8.904, 2.697], [8.423, 5.221, 8.103], [9.384, 4.187, 11.061], [8.166, 2.716, 8.598], [8.368, 10.748, 2.067], [9.108, 9.03, 0.238], [4.995, 8.609, 9.351], [2.626, 8.239, 5.412], [7.484, 1.046, 3.986], [6.518, 7.781, 2.567], [5.497, 0.132, 7.768], [2.256, 1.245, 4.191], [6.563, 1.448, 1.538], [4.417, 2.512, 0.241], [1.043, 7.933, 1.891], [10.916, 10.736, 1.047], [3.274, 11.207, 6.306], [4.462, 6.356, 1.698], [10.234, 2.415, 4.051], [8.413, 7.312, 6.652], [1.827, 9.475, 11.072], [11.19, 7.576, 10.706], [0.778, 0.347, 10.022], [9.251, 1.61, 10.642], [6.523, 1.675, 10.216], [1.558, 5.89, 5.863]], "Si": [[4.601, 0.853, 6.627], [2.289, 11.092, 5.026], [9.559, 7.676, 10.704], [9.607, 9.898, 1.526], [3.81, 3.478, 10.297], [7.075, 11.017, 7.526], [1.317, 7.974, 0.292], [1.1, 10.912, 0.267], [2.3, 4.531, 6.3], [3.884, 6.197, 0.196], [10.296, 2.854, 10.81], [7.999, 1.505, 9.616], [1.231, 7.417, 5.504], [8.043, 6.788, 8.153], [8.244, 8.786, 6.016], [9.082, 5.412, 3.44], [7.942, 3.823, 7.482], [4.836, 3.764, 7.459], [5.588, 1.323, 0.257], [4.916, 7.809, 2.312], [1.244, 2.807, 8.695], [9.36, 3.511, 4.755], [6.991, 0.283, 2.621], [11.146, 9.722, 6.561]]}}, "structure_relaxed_by_dft": {"cubic_cell_side_angstrom": 11.179, "positions_angstrom": {"B": [[7.464, 7.771, 3.488], [2.097, 2.614, 4.037], [5.467, 7.379, 9.35], [0.642, 0.272, 8.621], [9.359, 5.194, 0.691], [3.321, 8.698, 4.358], [6.817, 0.972, 5.177], [0.127, 8.158, 2.903]], "Mg": [[11.072, 3.311, 2.59], [3.965, 10.659, 2.073], [4.11, 9.505, 10.671], [2.129, 2.397, 1.023]], "O": [[4.254, 7.936, 3.782], [8.449, 6.814, 3.41], [8.928, 6.432, 0.369], [10.209, 4.944, 4.509], [6.468, 6.893, 8.511], [2.996, 9.999, 3.913], [1.842, 3.135, 2.814], [0.397, 7.596, 4.118], [4.758, 11.161, 0.197], [7.543, 0.76, 6.327], [11.04, 3.138, 9.372], [1.6, 3.965, 7.621], [9.834, 4.98, 1.994], [4.742, 3.923, 9.055], [8.879, 3.327, 6.246], [0.419, 8.149, 6.683], [2.224, 3.39, 5.15], [1.083, 1.359, 7.9], [7.958, 0.042, 8.822], [0.158, 2.671, 0.764], [4.15, 2.307, 7.174], [7.539, 8.673, 4.509], [8.089, 4.109, 3.808], [5.025, 6.437, 10.306], [2.427, 2.706, 9.819], [3.273, 4.675, 0.006], [4.221, 8.841, 1.314], [2.529, 7.045, 11.05], [2.215, 0.464, 1.145], [5.707, 10.59, 2.892], [9.572, 9.623, 6.014], [0.821, 10.503, 5.449], [7.153, 9.451, 6.992], [8.948, 7.578, 9.169], [3.876, 4.814, 6.66], [0.076, 10.375, 8.012], [5.44, 1.058, 5.271], [6.374, 3.857, 6.987], [10.167, 8.888, 2.703], [8.407, 5.189, 8.091], [9.35, 4.169, 11.004], [8.16, 2.675, 8.566], [8.349, 10.755, 2.07], [9.062, 9.022, 0.249], [4.961, 8.592, 9.287], [2.627, 8.218, 5.416], [7.461, 1.072, 3.999], [6.509, 7.761, 2.524], [5.455, 0.115, 7.764], [2.243, 1.239, 4.156], [6.546, 1.481, 1.555], [4.405, 2.51, 0.247], [1.036, 7.928, 1.889], [10.892, 10.71, 1.052], [3.238, 11.17, 6.292], [4.438, 6.33, 1.7], [10.24, 2.373, 4.03], [8.381, 7.266, 6.614], [1.825, 9.456, 11.03], [11.136, 7.566, 10.67], [0.775, 0.363, 9.987], [9.231, 1.58, 10.62], [6.51, 1.678, 10.19], [1.555, 5.869, 5.836]], "Si": [[4.563, 0.85, 6.626], [2.266, 11.058, 4.999], [9.504, 7.669, 10.67], [9.576, 9.889, 1.534], [3.808, 3.473, 10.26], [7.031, 10.953, 7.524], [1.301, 7.962, 0.289], [1.105, 10.896, 0.263], [2.31, 4.523, 6.274], [3.862, 6.18, 0.197], [10.266, 2.838, 10.761], [7.982, 1.475, 9.591], [1.231, 7.398, 5.501], [8.01, 6.753, 8.119], [8.205, 8.745, 5.989], [9.058, 5.369, 3.426], [7.94, 3.791, 7.46], [4.834, 3.758, 7.436], [5.58, 1.332, 0.269], [4.903, 7.787, 2.301], [1.251, 2.798, 8.652], [9.354, 3.461, 4.735], [6.974, 0.308, 2.632], [11.095, 9.692, 6.541]]}}, "notes_on_the_results": {"known_limit": "Over the 6 cells of amorphous Si₆₈B₂₂Mg₁₀ oxide, 3 of the 48 B atoms have only two neighbours. The learned potential's fast quench often leaves such atoms, so boron's coordination here, and the properties that depend on it, needn't be a real glass's."}, "run_times": ["melt and quench on the learned potential PET-MAD-S 1.6 (with VASP's single points, to correct its pressure), 6 runs (100 to 103 atoms): 2,896 to 5,176 s each on 4 vCPUs (AMD EPYC, Intel Xeon).", "r²SCAN+rVV10 relaxation in VASP, 6 runs (100 to 103 atoms): 237 to 865 s each on 16 vCPUs (AMD EPYC).", "r²SCAN response to a field in VASP, 4 runs (100 to 101 atoms): 877 to 1,529 s each on 16 vCPUs (AMD EPYC).", "r²SCAN response to a field in VASP (again, by damped steps, as the Born charges had missed their sum rule), 2 runs (100 atoms): 1,401 to 1,420 s each on 16 vCPUs (AMD EPYC).", "r²SCAN+rVV10 force constants in VASP, 4 runs (100 to 101 atoms): 401 to 735 s each on 16 vCPUs (AMD EPYC).", "r²SCAN+rVV10 elastic constants in VASP, 6 runs (100 to 103 atoms): 669 to 1,370 s each on 16 vCPUs (AMD EPYC).", "HSE06 levels in VASP, 4 runs (100 to 101 atoms): 94 to 165 s each on 16 vCPUs (AMD EPYC, Intel Xeon).", "r²SCAN optical spectrum in VASP, 4 runs (100 to 101 atoms): 398 to 661 s each on 16 vCPUs (AMD EPYC, Intel Xeon)."]}